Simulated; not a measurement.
{"title": "On ZnF₂(110), one Zn atom takes 2 CO", "sort": "ligand addition", "process": "A model of a step in thermal atomic layer etching. Materials and reagents are varied systematically, so this pair needn't be a known or workable etch.", "surface": "ZnF₂(110). The reacting atom is one of the top Zn atoms, chosen for its low coordination. It starts with 5 F as neighbours, of which no F is terminal.", "notation": "Each energy is that of its equation's right side less the left, so it's negative where energy is released. What isn't in square brackets is a gas.", "series": [{"series": "On fluorides and fluorinated surfaces, a metal atom takes 2 CO", "what_changes": "the surface", "here": "ZnF₂(110)"}, {"series": "On the (110) face of a rutile difluoride, a metal atom takes 2 CO", "what_changes": "the compound", "here": "ZnF₂"}, {"series": "On ZnF₂(110), one Zn atom takes 2 of a neutral base", "what_changes": "the ligand", "here": "CO"}, {"series": "On ZnF₂(110), one Zn atom takes one CO after another", "what_changes": "their number", "here": 2}], "method": {"slab": "The slab was cut from the crystal, at r²SCAN+rVV10's lattice, as a stoichiometric and nonpolar one whose ending the learned potential PET-MAD chose. Both its sides were relaxed in r²SCAN+rVV10 before its lowest atoms were held. For this record DFT relaxed all but the 40 held atoms of the slab's 144 (Zn₄₈F₉₆), in a periodic cell of 13.24 by 14.13 Å at 62° (1.65 nm²) that is 30 Å high.", "dft": "Plane-wave PAW DFT in our DFT code, with a cutoff of 570 eV (around which the plane waves fade out), the Γ point alone, Gaussian smearing of 0.02 eV and a dipole correction. Each gas is one molecule in a box, at the same cutoff. Structures were converged on r²SCAN+rVV10's own forces, to 0.03 eV/Å unless a doubt says otherwise, by our optimiser, in which a learned potential only chooses the next point. Each energy is then a single point with a search for lower electronic states, magnetic ones included. The values in HSE06-D3(BJ), rev-vdW-DF2, RPBE and ωB97M-V are such single points on r²SCAN+rVV10's structures, and not those methods' own minima or saddles. RPBE has no dispersion term, so can put a state that dispersion binds, as it does a large adsorbed molecule, far too high. The values on a finer k-mesh are single points on the same structures.", "search": "Each changed surface was searched with the potential PET-MAD-S 1.6, learned from r²SCAN without spin, with D3(BJ) added, in 144 to 624 relaxations from random starts, short hot dynamics, ligands placed anew and hops of anions. Only forms in which every ligand is whole and bonded to the reacting atom, and no other metal atom has moved by over 1.6 Å, were counted. Those counts include a deeper search, from new starts and with more moves of anions, for the surface with 2 CO on its Zn atom and the surface without its Zn atom and 2 F. The vacancy was also searched without the limit on moves. Molecules' shapes and spins were searched with the learned potential OrbMol-v2. DFT relaxed the lowest one or few of each, and its own lowest is given. A lower form may exist.", "crystal": "The bulk crystal is ZnF₂ in the space group P4_2/mnm, relaxed in r²SCAN+rVV10, with a 5×5×7 mesh of k-points."}, "known_errors": ["This sort of step hasn't been checked against measurements on surfaces.", "A search with twice the effort and another seed led DFT to a form of one of the changed surfaces over 0.1 eV lower in 11 of 46 repeated cases (by up to 1.33 eV). Those repeats were made without any deeper search. On halides, slabs with 1.5 to 2.1 times the atoms changed 12 cases' energies by 0.076 eV on average (2.1% of their mean size), and by at most 0.22. VASP, on the same structures and where it found the same total moments, changed 26 cases' energies by 0.035 eV on average (1.3% of their mean size), and by at most 0.18. A finer k-mesh changed 24 cases' energies by 0.007 eV on average (0.2% of their mean size), and by at most 0.08.", "With two or more ligands on the atom, one search alone can miss a far lower form. ", "Molecules and crystals passed our check of the changes between like cases, against measured or tabulated enthalpies, which include the vibrations that these energies lack. r²SCAN+rVV10's mean errors, with their shares of the enthalpies' mean size, were 0.17 eV (5%) for 19 sublimations of halides, 0.10 eV (9%) for 13 gaseous dimers and adducts, 0.31 eV (33%) for 9 gas reactions that each exchange two to four F for Cl (half of it from InF₃ alone) and 0.33 eV (35%) for 4 reactions that form gaseous acetylacetonates. In the first two groups its values mostly lie above the enthalpies. On r²SCAN+rVV10's structures the four shares were 4, 8, 50 and 52% in HSE06-D3(BJ); 11, 10, 39 and 46% in rev-vdW-DF2; 43, 42, 41 and 53% in RPBE; 4, 5, 35 and 24% in ωB97M-V.", "Energies are electronic ones, extrapolated to no smearing, with no zero-point, thermal or entropy terms and no spin–orbit coupling. They hold for this slab and coverage, and the slab's size wasn't varied for this case.", "These are differences between minima. No barrier was calculated, nor any decomposition of the ligands, and each gas is the one written molecule, though some would condense or form larger ones."], "values": [{"quantity": "energy to take up the last ligand", "definition": "[the surface with 1 CO on its Zn atom] + CO → [the surface with 2 CO on its Zn atom]", "eV": {"r²SCAN+rVV10": 0.9, "HSE06-D3(BJ)": 0.94, "rev-vdW-DF2": 0.75, "RPBE": 0.84, "ωB97M-V": 1.01, "r²SCAN+rVV10 on a finer k-mesh": 0.9}, "agreement": "The 4 methods with dispersion agree on the sign, and span 0.26 eV, or 29% of r²SCAN+rVV10's value. RPBE, without dispersion, has the same sign as r²SCAN+rVV10."}, {"quantity": "energy for the atom to leave with its ligands", "definition": "[the surface with 2 CO on its Zn atom] → [the surface without its Zn atom and 2 F] + ZnF₂(CO)₂", "eV": {"r²SCAN+rVV10": 3.22, "HSE06-D3(BJ)": 2.78, "rev-vdW-DF2": 2.52, "RPBE": 1.02, "ωB97M-V": 3.05, "r²SCAN+rVV10 on a finer k-mesh": 3.22}, "agreement": "The 4 methods with dispersion agree on the sign, and span 0.70 eV, or 22% of r²SCAN+rVV10's value. RPBE, without dispersion, has the same sign as r²SCAN+rVV10."}, {"quantity": "energy for the atom to leave as its plain halide", "definition": "[the starting surface] → [the surface without its Zn atom and 2 F] + ZnF₂", "eV": {"r²SCAN+rVV10": 4.03, "HSE06-D3(BJ)": 3.59, "rev-vdW-DF2": 3.09, "RPBE": 1.83, "ωB97M-V": 3.85, "r²SCAN+rVV10 on a finer k-mesh": 4.03}, "agreement": "The 4 methods with dispersion agree on the sign, and span 0.94 eV, or 23% of r²SCAN+rVV10's value. RPBE, without dispersion, has the same sign as r²SCAN+rVV10."}, {"quantity": "energy of the whole removal from this site", "definition": "[the starting surface] + 2 CO → [the surface without its Zn atom and 2 F] + ZnF₂(CO)₂", "eV": {"r²SCAN+rVV10": 3.44, "HSE06-D3(BJ)": 3.16, "rev-vdW-DF2": 2.71, "RPBE": 1.7, "ωB97M-V": 3.49, "r²SCAN+rVV10 on a finer k-mesh": 3.44}, "agreement": "The 4 methods with dispersion agree on the sign, and span 0.78 eV, or 23% of r²SCAN+rVV10's value. RPBE, without dispersion, has the same sign as r²SCAN+rVV10."}, {"quantity": "energy of the vacancy's healing", "definition": "[the surface without its Zn atom and 2 F] → [the surface without its Zn atom and 2 F, with its other metal atoms free to change sites]", "eV": {"HSE06-D3(BJ)": -0.65, "rev-vdW-DF2": -0.64, "RPBE": -0.57, "ωB97M-V": -0.68}}, {"quantity": "energy of the whole removal from the bulk crystal", "definition": "[one Zn atom's share of the bulk crystal] + 2 CO → ZnF₂(CO)₂", "eV": {"r²SCAN+rVV10": 2.27, "HSE06-D3(BJ)": 2.15, "rev-vdW-DF2": 1.79, "RPBE": 1.15, "ωB97M-V": 2.37}, "agreement": "The 4 methods with dispersion agree on the sign, and span 0.58 eV, or 26% of r²SCAN+rVV10's value. RPBE, without dispersion, has the same sign as r²SCAN+rVV10."}], "notes": ["In the search for the surface with 2 CO on its Zn atom, the learned potential met a form 1.42 eV below its own lowest, in which a ligand was no longer bonded to the reacting atom, and which DFT didn't calculate. That form was passed over, so the state may be metastable.", "In r²SCAN+rVV10 the last CO's uptake costs energy. Only forms that hold it on this Zn atom were counted, so that state may be a forced one, whose energy includes the cost of opening the site, or a lower form was missed. The bonds that tie the atom to the surface fall from 5 to 4.", "The energies of leaving and removal are to the vacancy at the atom's own site. Adding the energy of healing gives them once its neighbours have moved."], "states": {"about": "All of these are r²SCAN+rVV10's, unless a key names another method. An atom's number is its place in the cell, and a bonded neighbour is any atom within about 1.3 times the sum of the covalent radii. A slab's gap and edges are those of the whole thin slab at its k-points, surface states and underside included, so they aren't the material's own. Where a molecule has no bound empty level, its LUMO is a state of its box. The dipole is the whole cell's, and is positive where its positive end is on top. Numbers differ from state to state. Positions are those of the reacting atom, its ligands and their bonded neighbours, or of the atoms around a vacancy, with the vacuum along +z.", "each": [{"state": "the starting surface", "formula": "Zn₄₈F₉₆", "bonded_neighbours_Å": {"Zn43": "F87 1.96, F100 2.00, F120 2.00, F97 2.00, F123 2.00"}, "bonds_that_tie_it_to_the_surface_Å": {"Zn43": [1.96, 2.0, 2.0, 2.0, 2.0]}, "bader_charges_e": {"Zn43": 1.52}, "gap_eV": {"r²SCAN+rVV10": 3.79, "HSE06-D3(BJ)": 5.55}, "band_edges_from_the_vacuum_eV": {"r²SCAN+rVV10": {"highest_filled": -8.34, "lowest_empty": -4.55}, "HSE06-D3(BJ)": {"highest_filled": -9.63, "lowest_empty": -4.08}}, "dipole_e_Å": -0.05, "positions_Å": "Zn43 9.98 6.24 13.81; F87 9.83 6.24 11.85; F97 11.22 4.68 13.87; F100 11.22 7.80 13.88; F120 8.77 4.68 14.12; F123 8.77 7.80 14.12"}, {"state": "the surface with 1 CO on its Zn atom", "formula": "Zn₄₈COF₉₆", "bonded_neighbours_Å": {"Zn43": "F87 2.01, F97 2.05, F100 2.05, F120 2.05, F123 2.05, C145 2.17"}, "bonds_that_tie_it_to_the_surface_Å": {"Zn43": [2.01, 2.05, 2.05, 2.05, 2.05]}, "ligands'_bonds_to_metal_atoms_Å": ["CO: C145–Zn43 2.17"], "rise_from_its_starting_place_Å": 0.12, "bader_charges_e": {"Zn43": 1.49, "C145": 1.22, "sum over the ligands": 0.09}, "gap_eV": {"r²SCAN+rVV10": 3.83, "HSE06-D3(BJ)": 5.6}, "dipole_e_Å": 0.23}, {"state": "the surface with 2 CO on its Zn atom", "formula": "Zn₄₈C₂O₂F₉₆", "other_starts_relaxed_by_dft_lie_higher_by_eV": [0.09, 0.09, 0.12], "bonded_neighbours_Å": {"Zn43": "F120 1.98, F134 2.05, F97 2.14, F123 2.17, C147 2.11, C145 2.26"}, "bonds_that_tie_it_to_the_surface_Å": {"Zn43": [1.98, 2.05, 2.14, 2.17]}, "ligands'_bonds_to_metal_atoms_Å": ["CO: C145–Zn43 2.26", "CO: C147–Zn43 2.11"], "rise_from_its_starting_place_Å": 1.14, "bader_charges_e": {"Zn43": 1.44, "C145": 1.22, "C147": 1.23, "sum over the ligands": 0.14}, "gap_eV": {"r²SCAN+rVV10": 3.77, "HSE06-D3(BJ)": 5.54}, "band_edges_from_the_vacuum_eV": {"r²SCAN+rVV10": {"highest_filled": -7.87, "lowest_empty": -4.1}, "HSE06-D3(BJ)": {"highest_filled": -9.16, "lowest_empty": -3.62}}, "dipole_e_Å": 0.42, "positions_Å": "Zn43 9.74 5.75 14.95; F97 11.22 4.81 13.72; F120 8.60 4.73 13.70; F123 8.93 7.66 14.30; F134 9.96 3.87 15.73; C145 8.29 5.66 16.68; O146 7.71 5.36 17.59; C147 11.11 6.66 16.27; O148 11.58 7.10 17.19"}, {"state": "CO", "formula": "CO", "bader_charges_e": {"C1": 1.21}}, {"state": "the surface without its Zn atom and 2 F", "formula": "Zn₄₇F₉₄", "other_starts_relaxed_by_dft_lie_higher_by_eV": [0.1, 0.11], "bonded_neighbours_Å": {"F86": "Zn15 1.92, Zn17 1.93", "F96": "Zn42 1.90, Zn22 1.92", "F99": "Zn24 1.90, Zn43 1.91", "F119": "Zn42 1.91, Zn36 1.92", "Zn43": "F128 1.88, F99 1.91, F90 1.99, F124 2.08, F102 2.10", "Zn36": "F131 1.91, F119 1.92, F121 1.96, F118 2.06, F120 2.14", "Zn38": "F128 1.93, F132 1.93, F131 1.95, F123 2.15, F122 2.17, F121 2.22", "Zn22": "F127 1.92, F96 1.92, F97 1.97, F94 2.00, F95 2.18"}, "gap_eV": {"r²SCAN+rVV10": 3.79, "HSE06-D3(BJ)": 5.56}, "dipole_e_Å": 0.13, "positions_Å": "Zn22 13.20 4.50 13.74; Zn36 6.74 4.86 13.82; Zn38 6.72 7.88 14.09; Zn43 10.00 9.27 13.84; F86 9.79 6.23 11.87; F96 11.29 4.52 13.95; F99 11.41 7.98 13.91; F119 8.34 4.06 14.52"}, {"state": "ZnF₂(CO)₂", "formula": "ZnC₂O₂F₂", "other_starts_relaxed_by_dft_lie_higher_by_eV": [0.0], "bonded_neighbours_Å": {"Zn1": "F2 1.77, F3 1.77, C4 2.29, C6 2.30"}, "bader_charges_e": {"Zn1": 1.36, "F2": -0.72, "F3": -0.72, "C4": 1.2, "C6": 1.2}, "homo_lumo_gap_eV": {"r²SCAN+rVV10": 4.75, "HSE06-D3(BJ)": 6.35}, "positions_Å": "Zn1 7.09 9.00 8.18; F2 6.91 10.38 7.09; F3 6.61 7.81 9.40; C4 9.03 10.03 8.84; O5 9.74 10.88 8.98; C6 7.82 7.18 6.98; O7 7.86 6.10 6.70"}, {"state": "ZnF₂", "formula": "ZnF₂", "bonded_neighbours_Å": {"Zn1": "F3 1.71, F2 1.71"}, "bader_charges_e": {"Zn1": 1.36, "F3": -0.68}}, {"state": "the surface without its Zn atom and 2 F, with its other metal atoms free to change sites", "formula": "Zn₄₇F₉₄", "other_starts_relaxed_by_dft_lie_higher_by_eV": [0.11], "bonded_neighbours_Å": {"Zn38": "F122 1.93, F86 1.97, F96 2.01, F120 2.03, F131 2.03", "F86": "Zn38 1.97, Zn15 2.03, Zn17 2.03", "F96": "Zn42 1.98, Zn38 2.01, Zn22 2.12", "F120": "Zn24 2.03, Zn43 2.03, Zn38 2.03", "Zn43": "F122 1.93, F90 1.97, F101 2.01, F120 2.03, F123 2.03", "Zn42": "F82 1.96, F96 1.98, F115 2.00, F93 2.01, F131 2.02", "Zn24": "F128 1.94, F127 1.94, F120 2.03, F98 2.03, F99 2.14, F97 2.14", "Zn36": "F119 1.88, F130 1.91, F117 2.01, F118 2.07, F131 2.07"}, "gap_eV": {"r²SCAN+rVV10": 3.79, "HSE06-D3(BJ)": 5.55}, "dipole_e_Å": 0.3}]}, "run_times": ["r²SCAN+rVV10 relaxation in our DFT code, with the learned potential PET-MAD choosing the steps, 11 runs (141 to 148 atoms): 34 to 478 s each on 16 vCPUs (AMD EPYC, Intel Xeon).", "r²SCAN+rVV10 single point in our DFT code, with a search for lower electronic states, 16 runs (141 to 148 atoms): 64 to 498 s each on 16 vCPUs (AMD EPYC, Intel Xeon).", "search for low forms with the learned potential PET-MAD and D3(BJ), 6 runs (141 to 148 atoms): 919 to 4,785 s each on 16 vCPUs (AMD EPYC, Intel Xeon).", "search for low forms with the learned potential PET-MAD and D3(BJ), 2 runs (141 to 144 atoms): 1,988 to 2,667 s each on 32 vCPUs (AMD EPYC, Intel Xeon).", "rev-vdW-DF2 single point in our DFT code, with a search for lower electronic states, 5 runs (141 to 148 atoms): 45 to 174 s each on 16 vCPUs (AMD EPYC, Intel Xeon).", "RPBE single point in our DFT code, with a search for lower electronic states, 5 runs (141 to 148 atoms): 33 to 182 s each on 16 vCPUs (AMD EPYC, Intel Xeon).", "HSE06-D3(BJ) single point in our DFT code, with a search for lower electronic states, 2 runs (141 to 144 atoms): 16 to 18 s each on one H200.", "ωB97M-V single point in our DFT code, with a search for lower electronic states, 2 runs (141 to 144 atoms): 42 to 44 s each on one H200.", "HSE06-D3(BJ) single point in our DFT code, with a search for lower electronic states, 2 runs (146 to 148 atoms): 641 to 1,141 s each on 16 vCPUs (Intel Xeon).", "ωB97M-V single point in our DFT code, with a search for lower electronic states (146 atoms): 1,889 s on 16 vCPUs (Intel Xeon).", "ωB97M-V single point in our DFT code, with a search for lower electronic states, 2 runs (141 to 148 atoms): 42 to 45 s each on one H100.", "search for a molecule's low forms with the learned potential OrbMol-v2, 3 runs (3 to 7 atoms): 7 to 13 s each on 8 vCPUs (AMD EPYC, Intel Xeon).", "r²SCAN+rVV10 relaxation of a molecule in our DFT code, with the learned potential OrbMol-v2 choosing the steps, 4 runs (2 to 7 atoms): 11 to 45 s each on 16 vCPUs (AMD EPYC).", "r²SCAN+rVV10 single point of a molecule in our DFT code, with a search for lower electronic states, 7 runs (2 to 7 atoms): 30 to 36 s each on 8 vCPUs (AMD EPYC).", "rev-vdW-DF2 single point of a molecule in our DFT code, with a search for lower electronic states, 3 runs (2 to 7 atoms): 16 to 33 s each on 8 vCPUs (AMD EPYC, Intel Xeon).", "RPBE single point of a molecule in our DFT code, with a search for lower electronic states, 3 runs (2 to 7 atoms): 10 to 13 s each on 8 vCPUs (AMD EPYC).", "HSE06-D3(BJ) single point of a molecule in our DFT code, with a search for lower electronic states, 2 runs (2 to 3 atoms): 18 to 22 s each on 8 vCPUs (AMD EPYC).", "ωB97M-V single point of a molecule in our DFT code, with a search for lower electronic states, 2 runs (2 to 3 atoms): 60 to 92 s each on 8 vCPUs (AMD EPYC).", "HSE06-D3(BJ) single point of a molecule in our DFT code, with a search for lower electronic states (7 atoms): 9 s on one H200.", "ωB97M-V single point of a molecule in our DFT code, with a search for lower electronic states (7 atoms): 13 s on one H200.", "HSE06-D3(BJ) single point in our DFT code, with a search for lower electronic states (141 atoms): 18 s on one H100.", "r²SCAN+rVV10 single point of the bulk crystal in our DFT code, with a search for lower electronic states (6 atoms): 3 s on 16 vCPUs (AMD EPYC).", "rev-vdW-DF2 single point of the bulk crystal in our DFT code, with a search for lower electronic states (6 atoms): 4 s on 16 vCPUs (AMD EPYC).", "RPBE single point of the bulk crystal in our DFT code, with a search for lower electronic states (6 atoms): 3 s on 16 vCPUs (AMD EPYC).", "HSE06-D3(BJ) single point of the bulk crystal in our DFT code, with a search for lower electronic states (6 atoms): 47 s on 16 vCPUs (AMD EPYC).", "ωB97M-V single point of the bulk crystal in our DFT code, with a search for lower electronic states (6 atoms): 15 s on one H200."]}